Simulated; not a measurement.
{"material": "amorphous B₃₀Y₂₆Zr₂₄Si₂₀ oxide", "nominal_atomic_percent": {"B": 11.03, "O": 63.24, "Si": 7.35, "Y": 9.56, "Zr": 8.82}, "how_its_cells_were_made": "The learned potential PET-MAD-S 1.6 cooled 6 melts of about 99 atoms (starting temperature 3900 to 4400 K) at 110 to 120 K/ps, with its pressure corrected to DFT's, to 45% of their starting temperature, and then to 300 K in a few ps. VASP, in r²SCAN+rVV10 without spin, then relaxed each glass's atoms and volume at 0 K. Springs kept the hot anions from pairing. So fast a quench leaves more disorder than a real glass has, and the composition may really crystallise or unmix.", "cell": "Number 2 of 6. One cell's values scatter about the glass's.", "atoms_in_the_cell": {"B": 11, "O": 62, "Si": 7, "Y": 9, "Zr": 9}, "structure": {"method": "A learned potential's quench, last relaxed in r²SCAN+rVV10 by our DFT code.", "cubic_cell_side_angstrom": 10.577, "positions_angstrom": {"B": [[4.22, 10.01, 6.72], [4.86, 3.35, 7.23], [2.44, 2.31, 8.68], [1.3, 0.76, 2.98], [4.35, 4.43, 4.99], [10.44, 7.67, 10.02], [10.18, 4.23, 3.47], [6.36, 3.41, 3.77], [9.23, 4.43, 10.46], [1.53, 7.34, 4.24], [0.87, 1.09, 0.63]], "O": [[8.97, 5.67, 0.41], [2.77, 8.01, 4.34], [3.6, 5.66, 4.66], [7.73, 7.89, 0.08], [5.76, 1.75, 0.43], [7.53, 6.74, 2.48], [10.28, 8.83, 0.16], [0.74, 2.68, 6.19], [6.72, 5.86, 6.59], [2.26, 3.88, 0.64], [3.53, 1.94, 9.37], [10.3, 4.2, 9.67], [9.7, 3.61, 2.35], [1.09, 6.59, 5.3], [5.35, 7.97, 9.81], [7.07, 0.78, 7.11], [3.53, 3.35, 4.54], [1.14, 1.69, 1.91], [1.21, 9.2, 7.83], [0.83, 10.1, 2.85], [6.97, 8.07, 8.0], [9.28, 4.84, 4.29], [5.67, 0.15, 2.85], [8.62, 9.6, 2.52], [8.16, 1.48, 2.02], [10.25, 4.95, 7.08], [8.86, 1.13, 5.06], [1.52, 1.34, 8.31], [9.69, 0.97, 7.51], [6.35, 2.19, 4.29], [4.27, 7.54, 1.69], [5.44, 7.37, 4.26], [1.78, 0.13, 0.27], [0.01, 8.98, 5.5], [1.95, 1.27, 4.06], [7.02, 3.79, 2.6], [3.85, 1.75, 2.17], [8.82, 7.11, 5.94], [2.88, 8.46, 10.19], [4.36, 4.45, 6.5], [8.44, 3.06, 6.94], [5.22, 9.76, 5.83], [7.07, 10.15, 9.73], [4.53, 10.05, 0.65], [1.77, 6.25, 7.82], [4.41, 7.41, 6.58], [0.81, 7.37, 3.1], [4.21, 4.56, 2.14], [10.32, 1.34, 10.56], [0.96, 4.22, 3.68], [5.47, 3.66, 8.44], [4.38, 10.01, 8.12], [2.03, 3.59, 8.33], [3.04, 10.53, 6.24], [8.3, 3.43, 0.21], [9.87, 7.44, 8.82], [4.7, 2.1, 6.78], [6.24, 5.67, 0.59], [0.8, 6.82, 0.04], [7.63, 9.18, 4.82], [5.68, 4.5, 4.34], [3.74, 5.5, 9.69]], "Si": [[4.01, 7.21, 5.03], [8.28, 3.05, 1.8], [6.84, 8.59, 9.49], [4.31, 8.46, 0.37], [5.0, 0.8, 1.51], [8.4, 1.42, 6.6], [7.65, 6.46, 0.89]], "Y": [[0.82, 0.34, 6.01], [5.15, 6.07, 8.15], [5.72, 1.18, 8.71], [4.23, 1.18, 4.68], [1.76, 4.6, 6.01], [8.81, 10.42, 0.53], [1.5, 8.61, 1.42], [4.52, 3.72, 0.11], [9.34, 8.03, 3.91]], "Zr": [[1.76, 5.33, 9.61], [10.43, 2.88, 7.92], [8.52, 5.06, 6.12], [7.58, 0.29, 3.69], [0.22, 7.53, 7.02], [6.66, 7.99, 6.01], [5.45, 6.04, 2.56], [2.45, 10.13, 8.95], [2.48, 3.32, 2.56]]}}, "density": {"method": "The volume that VASP's r²SCAN+rVV10 gave after the learned potential's quench.", "known_error": "It was 4% from the measured density (root mean square) in 45 oxide glasses and dense films.", "g_per_cm3": 4.11}, "thermal_conductivity": {"method": "Calculated by the harmonic theory of Allen and Feldman, in r²SCAN+rVV10 without spin, by our plane-wave PAW DFT code. That relaxed the cell's atoms again at its volume, to 0.003 eV/Å, and found its force constants by perturbation theory, at 500 eV and Γ. They were interpolated to 4×4×4 wavevectors, with the long-ranged forces of the Born charges. A mode's diffusivity sums its couplings to the others by the heat flux, and we gave that sum's delta function a Gaussian's standard deviation of 1.3 meV, which is four spacings of the lower half of the modes. The modes have Bose–Einstein statistics, and the structure is frozen at every temperature. Anharmonicity, the long free paths of sound waves, any electrons' heat and a film's interfaces are left out.", "known_error": "It usually reads low, and it failed its check on films. For about 55 bulk oxide glasses at room temperature, it gave a median 0.8 of the measured value, and 0.65 to 1.1 for eight in ten. About a quarter of those were measured as diffusivities, which we multiplied by our own heat capacities. For 19 oxide and nitride films the median was 0.8 too, but that range was 0.5 to 1.6, and it predicted the changes between one laboratory's films no better than assuming none. In–Zn and In–Ga–Zn oxides read 0.45 to 0.75, and no oxide of Hf or Zr could be checked. Other temperatures are nearly unchecked, and the cold values can be much lower still, as Si₃N₄'s was at 100 K.", "at_300_k_w_per_m_k": 0.767, "along_x_y_and_z_at_300_k_w_per_m_k": [0.711, 0.828, 0.761], "by_temperature_w_per_m_k": {"100 K": 0.419, "150 K": 0.563, "200 K": 0.657, "250 K": 0.721, "300 K": 0.767, "400 K": 0.825, "500 K": 0.859, "600 K": 0.881}}, "dielectric_response": {"method": "Perturbation theory in r²SCAN+rVV10 by our DFT code, on a shifted 2×2×2 mesh, with the ions' part from the harmonic modes at Γ. One soft mode can dominate that part in a cell.", "known_error": "These weren't themselves checked against measurements. In 356 oxide cells both constants were a median 2% above those of a method in VASP, whose static constant erred by about 25% against measured oxides. That one was 1.6 to 1.8 times too high for five of nine films with much La or Zr, and only 0.4 to 0.6 of the four highest measured constants, those of Nb₂O₅, SrTa₂O₆, LaLuO₃ and a bismuth borate.", "electronic_dielectric_constant": 3.41, "static_dielectric_constant": 15.7, "mean_born_charges_e": {"B": 2.27, "O": -2.04, "Si": 3.35, "Y": 3.82, "Zr": 4.86}}, "run_times": ["r²SCAN+rVV10 relaxation, perturbation theory with a field and Allen–Feldman sums in our DFT code (98 atoms): 469 s on 16 vCPUs (AMD EPYC)."]}